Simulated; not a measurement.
{"formula": "Ba2SrPbSe4", "space_group": "P2/m", "property": "electric field gradients and quadrupole couplings", "method": {"name": "r²SCAN+rVV10", "program": "dft", "known_error": "In our tests on 74 crystals, 83 quadrupole couplings of various elements lay typically 10% from the measured ones, and within 25% four times in five, though small ones can be far off."}, "notes": ["The gradients are for atoms at rest. Vzz is the tensor's principal value of largest size. A coupling is the size of eQVzz/h, for the isotope's tabulated quadrupole moment Q (Stone, IAEA, INDC(NDS)-0833, 2021). A site's number counts its element's sites in the structure's order.", "Spin–orbit coupling is left out, which can move the gradients at and beside Pb. In our tests it moved some heavy elements' by next to nothing, and Bi's in Bi₂Se₃ by over half.", "We haven't compared a gradient at Pb with measurement, so the known error doesn't cover it.", "The remaining notes are on the crystal's structure and ground state.", "The gap in r²SCAN+rVV10 is typically 20 to 30% too narrow, by our tests.", "With spin–orbit coupling a gap in r²SCAN+rVV10 is usually too narrow, so it needn't be nearer the real one than the gap without."], "values": {"sites": {"Ba1": {"Vzz_1e21_V_per_m2": -1.72, "asymmetry": 0.19, "Vzz_axis": "at 51° to its shortest bond (to Se)", "isotope": "137Ba", "quadrupole_coupling_size_MHz": 9.79, "highest_NQR_line_MHz": 4.92}, "Ba2": {"Vzz_1e21_V_per_m2": -1.8, "asymmetry": 0.06, "Vzz_axis": "at 51° to its shortest bond (to Se)", "isotope": "137Ba", "quadrupole_coupling_size_MHz": 10.3, "highest_NQR_line_MHz": 5.14}, "Sr": {"Vzz_1e21_V_per_m2": 0.99, "asymmetry": 0.04, "isotope": "87Sr", "quadrupole_coupling_size_MHz": 7.34, "highest_NQR_line_MHz": 1.22}, "Pb": {"Vzz_1e21_V_per_m2": 0.7, "asymmetry": 0.03}, "Se1": {"Vzz_1e21_V_per_m2": 6.91, "asymmetry": 0.05}, "Se2": {"Vzz_1e21_V_per_m2": -6.95, "asymmetry": 0.03}}}, "structure": {"cell": {"a": 7.825, "b": 4.528, "c": 7.853, "beta": 109.47}, "sites": [["Ba", "1a", 0, 0, 0], ["Ba", "1f", 0, 0.5, 0.5], ["Sr", "1e", 0.5, 0.5, 0], ["Pb", "1g", 0.5, 0, 0.5], ["Se", "2m", 0.264, 0, 0.7549], ["Se", "2n", 0.2637, 0.5, 0.2542]], "relaxed_in": "r²SCAN+rVV10", "starting_structure": "a calculated one from the Alexandria database"}, "ground_state": {"method": "r²SCAN+rVV10", "program": "dft", "energy_above_hull_meV_per_atom": 18, "magnetic_order": "none"}, "run_times": {"this_property": ["r²SCAN+rVV10 single point with electric field gradients (8 atoms, 128 k-points): 44 s on 4 vCPUs (Intel Xeon)."]}}